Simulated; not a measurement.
{"formula": "LiBH4", "space_group": "Pnma", "property": "relaxed structure and ground state", "method": {"name": "vdW-DF3-opt2", "program": "VASP 6.6.1", "in_general": "The crystal is relaxed with density functional theory in VASP, a plane-wave PAW code, using vdW-DF3-opt2, a nonlocal van der Waals functional, with spin. DFT starts from a learned potential's guess (PET-MAD or PET-OMat) where that lies near the starting structure, and from the starting structure too where the guess goes far. A few collinear magnetic orders are tried wherever a moment survives, and the relaxation keeps the starting symmetry unless such an order lowers it. All this is at 0 K, for perfectly ordered crystals, without zero-point energy, spin–orbit coupling or a Hubbard U. VASP gives the energies, forces and stresses, and our own optimiser moves the atoms and the cell, with the stress corrected for the finite cutoff."}, "values": {"volume_Å3_per_atom": 8.25, "density_g_per_cm3": 0.73, "formation_energy_eV_per_atom": -0.353, "band_gap_eV": 6.79, "least_direct_gap_eV": 6.82, "magnetic_order": "none"}, "structure": {"cell": {"a": 6.951, "b": 4.344, "c": 6.557}, "sites": [["Li", "4c", 0.1585, 0.25, 0.1123], ["B", "4c", 0.3031, 0.25, 0.4324], ["H", "4c", 0.3995, 0.25, 0.2748], ["H", "4c", 0.4088, 0.25, 0.582], ["H", "8d", 0.1982, 0.0232, 0.4318]], "relaxed_in": "vdW-DF3-opt2", "starting_structure": "a calculated one from the Materials Project", "before_relaxation": {"space_group": "Pnma", "cell": {"a": 6.951, "b": 4.338, "c": 6.62}, "sites": [["Li", "4c", 0.1598, 0.25, 0.1091], ["B", "4c", 0.3035, 0.25, 0.4283], ["H", "4c", 0.3998, 0.25, 0.2741], ["H", "4c", 0.4082, 0.25, 0.5756], ["H", "8d", 0.199, 0.0253, 0.4274]]}}, "notes_on_the_results": {"notes": ["Relaxed LiBH₄: space group Pnma, 24 atoms in the primitive cell, 8.25 Å³ per atom, 0.73 g/cm³", "Neighbours: Li has 9 H at 1.95 to 2.33 Å. B has 4 H at 1.23 Å. H1 has 1 B at 1.23 Å and 2 Li at 1.95 and 1.99 Å. H2 has 1 B at 1.23 Å and 3 Li (1 at 2.15 and 2 at 2.23 Å). H3 has 1 B at 1.23 Å and 2 Li at 1.95 and 2.33 Å. The shortest Li–B distance is 2.33 Å and Li–Li 3.43 Å.", "Formation energy: −0.353 eV per atom, from bcc Li (space group Im-3m), α-rhombohedral B (space group R-3m) and H₂ molecules.", "Magnetism: no moments survive from a start with parallel spins.", "Band gap (vdW-DF3-opt2): 6.79 eV, indirect, from Γ to a point near k = (0, 0, 0.15). At their nearest, the two edges' k-points lie 0.15 Å⁻¹ apart. The least direct gap is 6.82 eV, at a point near k = (0, 0, 0.08). Here k is in the reciprocal axes of the conventional cell."]}, "run_times": {"this_calculation": ["VASP, vdW-DF3-opt2 single point, 2 runs (24 atoms): 32 s (24 k-points, spin-polarised, light settings) and 34 s (120 k-points) on 32 vCPUs.", "The learned potential PET-OMat, finite-difference Hessian to precondition DFT's relaxation (24 atoms): 8 s on 4 vCPUs (Intel Xeon).", "VASP, vdW-DF3-opt2 relaxation (24 atoms, 24 k-points, 4 steps): 59 s on 32 vCPUs (AMD EPYC).", "VASP, vdW-DF3-opt2 single point with band energies (24 atoms, 48 k-points, bands at 106 k-points): 47 s on 32 vCPUs (AMD EPYC).", "Together these used 92 vCPU-minutes."]}}